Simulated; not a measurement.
{"formula": "AgAlS2", "space_group": "I-42d", "property": "point defect", "of": {"defect": "Cr on Al's site"}, "method": {"name": "DD-RSH-CAM supercell at one k-point, with the atoms held where r²SCAN left them after a search in PBEsol, and corrected for its size", "program": "Our DFT code for the hybrid's energies, with VASP 6.6.1 for the search and the defect's orbitals, our DFT code for the band gap and the permittivities, and pydefect 0.10.1 for the correction", "known_error": "Only four levels of V to Ni in semiconductors were checked, which were 0.5 eV from measured ones on average and up to 1.2. Those checks against measurement, and any on this hybrid's levels in the notes, took its energies from VASP, and weren't repeated with our DFT code's, which are used here."}, "notes": ["Charges from +3 to −3 were calculated, in a supercell of 48 atoms whose images lie 10.4 Å apart. There, at one mean-value k-point, away from Γ, VASP relaxed 35 defect structures with PBEsol, and then, with r²SCAN, the best at each charge that the defect held. A relaxation stops, often at its first step in the second functional, once it is predicted to gain under 4 meV more in the first or 8 meV in the second, and that gain is counted. One that runs out of steps may have up to 50 meV left. The size correction (after Kumagai and Oba) uses a static permittivity of 7.5 to 7.7 by axis.", "Where Cr has a partly filled d or f shell, its levels are less sure, since its structures and spins are r²SCAN's, and a hybrid too can misplace such a shell.", "Only the nearest neighbours are listed, so longer bonds may be left out.", "The remaining notes are on the crystal's structure and ground state.", "r²SCAN puts Cu's and Ag's filled d levels too high, so such a compound's gap is typically 0.6 to 1.1 eV too narrow, and can close."], "values": {"host_band_gap_eV": 3.85, "stable_charges": [1, 0, -1], "transition_levels": [{"charges": "+1/0", "above_valence_band_eV": 0.34, "below_conduction_band_eV": 3.51}, {"charges": "0/-1", "above_valence_band_eV": 1.78, "below_conduction_band_eV": 2.07}]}, "structure": {"cell": {"a": 5.732, "c": 10.34}, "sites": [["Ag", "4a", 0, 0, 0], ["Al", "4b", 0, 0, 0.5], ["S", "8d", 0.2953, 0.25, 0.125]], "relaxed_in": "r²SCAN", "starting_structure": "a measured one from the Crystallography Open Database"}, "ground_state": {"method": "r²SCAN", "program": "our DFT code", "energy_above_hull_meV_per_atom": 0, "magnetic_order": "none"}, "notes_on_the_results": {"notes": ["VASP then ran DD-RSH-CAM on six of the defect's structures and on the perfect cell, with the atoms held. Those are the states that were stable in r²SCAN or might become so, and the hybrid hasn't tested any other charge. The valence-band top is the perfect cell's highest level, moved by r²SCAN's step from its k-point to the true top, and the gap of 3.8 eV is DD-RSH-CAM's by our DFT code. DD-RSH-CAM's share of exact exchange falls from 100% at short range to 19% at long range, which is the inverse of the crystal's electronic permittivity, and is half way between at 0.4 Å. Our DFT code then ran each of VASP's DD-RSH-CAM supercells again, with its own PAW files, starting from VASP's spins, and sought no other spin. The hybrid's energies and forces, the potentials for its size corrections and the perfect cell's levels are all our DFT code's. VASP's runs give only the shapes and heights of the defect's orbitals, which decide whether a state counts, and the atoms' shares of the spin.", "As the Fermi level rises through the gap, the defect's charge goes from +1 to 0, then −1. (+1/0) lies 0.34 eV above the valence-band top and 3.51 eV below the conduction-band bottom. (0/−1) lies 1.78 eV above the valence-band top and 2.07 eV below the conduction-band bottom.", "Counting from the valence-band top, the study from r²SCAN's energies, in HSE06's gap of 3.2 eV, has (+1/0) at 1.05 eV; (0/−1) at 2.08 eV. That puts (+1/0) 2.11 eV and (0/−1) 1.07 eV below HSE06's conduction-band bottom.", "At a charge of +1, with two unpaired electrons and 77% of the atoms' spin on one Cr, it has 4 S at 2.23 Å, where Al had 4 S at 2.26 Å. At a charge of 0, with three unpaired electrons and 91% of the atoms' spin on one Cr, it has 4 S at 2.30 Å, where Al had 4 S at 2.26 Å. At a charge of −1, with four unpaired electrons and 97% of the atoms' spin on one Cr, it has 4 S at 2.34 to 2.40 Å, where Al had 4 S at 2.26 Å.", "In DD-RSH-CAM some of the charge is in a band at a charge of +3 and +2, so those are left out."]}, "run_times": {"this_property": ["Our DFT code, r²SCAN DFPT permittivity and Born charges with their ground state (8 atoms, 5×5×5 k-mesh, 5×5×5 k-mesh for the density and further k-points of its own for the field's response): 23 s on 16 vCPUs (Intel Xeon).", "Our DFT code, RPA@r²SCAN dielectric matrix at one q-point with its ground state (8 atoms, 4 k-points, 709 empty bands, 150 eV screening cutoff): 8 s on 16 vCPUs (AMD EPYC).", "Our DFT code, DD-RSH-CAM single point (8 atoms, 75 k-points): 18 s on 16 vCPUs (AMD EPYC).", "Our DFT code, DD-RSH-CAM's screened stand-in single point with band energies (8 atoms, 75 k-points, bands at 2 k-points): 32 s on 16 vCPUs (AMD EPYC).", "Our DFT code, r²SCAN single point (8 atoms, 75 k-points): 3 s on 4 vCPUs (AMD EPYC).", "Our DFT code, HSE06 single point with band energies (8 atoms, 75 k-points, bands at 2 k-points): 19 s on 16 vCPUs (AMD EPYC).", "Our DFT code, r²SCAN single point with band energies (8 atoms, 5×5×5 k-mesh, bands at 4 k-points): 4 s on 4 vCPUs (AMD EPYC).", "Our DFT code, r²SCAN DFPT Γ-point phonons, permittivity and Born charges with their ground state (8 atoms, 5×5×5 k-mesh, 5×5×5 k-mesh for the density and further k-points of its own for the field's response): 40 s on 16 vCPUs (Intel Xeon).", "pydefect, finite-size charge corrections, 46 runs: 2 to 4 s each on 4 vCPUs (AMD EPYC), summing to 1.8 min.", "Our DFT code, DD-RSH-CAM single point of a supercell, 7 runs (48 atoms, 1 k-point): from 1.9 min to 12 min (spin-polarised) on 4 vCPUs (Intel Xeon), summing to 47 min.", "Its runs, timed or not, include those on the perfect crystal, and the semilocal search for the defect's structures."]}}